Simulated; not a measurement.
{"formula": "Al7BN8", "space_group": "Cm", "property": "a dopant's or impurity's charge states, levels and formation energy", "of": {"defect": "Er on B's site"}, "series": ["Guests on B's site in Al7BN8 (Cm)", "Er on B's site in different crystals"], "results": {"r²SCAN": {"method": {"name": "r²SCAN supercell at one k-point, searched from several starting structures in PBEsol, corrected for its size, and set against HSE06's band edges, with the energies of the states that are stable or nearly so from a larger supercell of 240 atoms, with the 4f electrons of Er held in the core, as many as Er³⁺ has", "program": "VASP 6.6.1 for the supercells and the alignment of the band edges, and our DFT code for the host's permittivities, gap in HSE06 and competing phases, with our own scripts for the search, the relaxations and the size correction", "known_error": "As it's run here, against 16 measured levels of s and p elements on a site (12 in Si or Ge), this method was 0.09 eV off on average, or 7% of the gap (34% at worst), where guessing mid-gap is 31% off. That passed our mark. It gave no value for 2 more. The tests of the method as it's run here weren't blind: the calculation, and our rules for which values count, were refined after results on those cases had been seen, though nothing was fitted to them. Any level at which the 4f shell of Er gains or loses an electron is missing, and so is any charge that needs one. Localised holes have come out as much as 0.8 eV too deep, which for Zn in Ga₂O₃ was 108% of the measured depth. Formation energies were checked only for 8 interstitial 3d metals in Si, and were 0.43 eV (16%) from measured ones on average, and mostly too low.", "formation_energies": "They are VASP's, all raised by 0.25 eV, which is our DFT code's difference from it on single points at a charge of 0, each with its own elements. That is because VASP's PAW files here are lighter."}, "values": {"host_band_gap_in_HSE06_eV": 5.08, "stable_charges": [1, 0], "further_charges_may_be_stable": true, "transition_levels": [{"charges": "+1/0", "rests_on": "the carrier's orbital in the distorted cell without it, which avoids self-interaction", "above_valence_band_eV": 0.07, "below_conduction_band_eV": 5.02, "kind": "hole localised at the defect"}], "formation_energy_with_fermi_level_at_valence_band_top_eV": {"+1": -2.38, "0": -2.31}, "formation_energy_with_fermi_level_in_mid_gap_eV": -2.31, "growth_for_these_energies": {"chemical_potentials_from_elements_at_0_K_eV": {"Er": 0.0, "B": 0.0}}, "unpaired_electrons_outside_4f_shells": {"+1": 1, "0": 0}}, "bader_charges": {"method": "Bader's partition of r²SCAN's density in our DFT code, on VASP's structures and spins, in units of e. They are usually much smaller than formal charges.", "doubt": "For this defect, or for many in silicon, our DFT code warned of the partition, or left some electrons in basins without a nucleus. So all these charges may be far off.", "by_the_cell's_charge": {"0": {"guest": 1.92, "atom_that_it_replaces": 2.16, "nearest_neighbours": [{"element": "N", "count": 4, "mean_charge": -2.35, "in_the_perfect_crystal": -2.41}]}, "−2": {"guest": 1.9, "atom_that_it_replaces": 2.16, "nearest_neighbours": [{"element": "N", "count": 4, "mean_charge": -2.36, "in_the_perfect_crystal": -2.41}]}}}, "second_code": {"method": "Our DFT code repeated the stable states in r²SCAN as single points on VASP's structures and spins, with its own PAW files and its own energies of the elements. It then searched each for a lower electronic state, with the spin free and the atoms held. The structures, the band edges, any change in a larger supercell and any hydrogen-like estimate are taken from the first calculation, so those aren't checked. For a localised carrier only the closed shell at its structure was repeated, since its energy is taken from that.", "levels_above_valence_band": {"(+1/0)": {"VASP_eV": 0.07, "dft_eV": 0.06, "difference_as_percent_of_the_gap": -0.1}}, "formation_energy_from_the_elements_in_mid_gap": {"VASP_eV": -2.56, "dft_eV": -2.31, "difference_as_percent": 9.6}, "search_by_charge": {"0": "It found no state more than 0.05 eV lower.", "−2": "It found no state more than 0.05 eV lower."}}}, "HSE06": {"method": {"name": "HSE06 supercell at one k-point, with the atoms relaxed from where r²SCAN left them after a search in PBEsol, and corrected for its size, with r²SCAN's changes of energy in a larger supercell of 240 atoms, with the 4f electrons of Er held in the core, as many as Er³⁺ has", "program": "Our DFT code, after the semilocal runs in VASP 6.6.1, with our own scripts for the search, the relaxations and the size correction", "known_error": "As it's run here, against 18 measured levels of s and p elements on a site (13 in Si or Ge), this method was 0.08 eV off on average, or 9% of the gap (36% at worst), and mostly too high, where guessing mid-gap is 32% off. That passed our mark. The tests of the method as it's run here weren't blind: the calculation, and our rules for which values count, were refined after results on those cases had been seen, though nothing was fitted to them. Any level at which the 4f shell of Er gains or loses an electron is missing, and so is any charge that needs one. It usually binds a localised hole less deeply than the study in r²SCAN does."}, "values": {"host_band_gap_eV": 5.04, "stable_charges": null, "transition_levels": [{"charges": "0/-2", "above_valence_band_eV": null, "below_conduction_band_eV": null}]}}, "DD-RSH-CAM": {"method": {"name": "DD-RSH-CAM supercell at one k-point, with the atoms relaxed from where r²SCAN left them after a search in PBEsol, and corrected for its size, with r²SCAN's changes of energy in a larger supercell of 240 atoms, with the 4f electrons of Er held in the core, as many as Er³⁺ has", "program": "Our DFT code, after the semilocal runs in VASP 6.6.1, with our own scripts for the search, the relaxations and the size correction", "known_error": "As it's run here, against 16 measured levels of s and p elements on a site (13 in Si or Ge), this method was 0.10 eV off on average, or 10% of the gap (42% at worst), and mostly too high, where guessing mid-gap is 31% off. That passed our mark. It gave no value for 2 more. The tests of the method as it's run here weren't blind: the calculation, and our rules for which values count, were refined after results on those cases had been seen, though nothing was fitted to them. Any level at which the 4f shell of Er gains or loses an electron is missing, and so is any charge that needs one. Localised holes have come out over 1 eV too deep, which for Li in MgO is over 150% of the measured depth."}, "values": {"host_band_gap_eV": 5.89, "stable_charges": null, "transition_levels": [{"charges": "+1/0", "above_valence_band_eV": 0.24, "below_conduction_band_eV": 5.65}, {"charges": "0/-2", "above_valence_band_eV": null, "below_conduction_band_eV": null}]}}}, "agreement": "This defect has no settled list of stable charges in HSE06 or DD-RSH-CAM, so the functionals aren't compared on those, or on whether it has donor or acceptor levels. The one level that can be compared is (+1/0): r²SCAN and DD-RSH-CAM put it 1% and 4% of the way up their gaps, and differ by 3% of the gap. Levels that aren't settled in HSE06 and DD-RSH-CAM are left out of this comparison, and may differ more. These results aren't independent: the hybrids start from r²SCAN's structures and spins, or from each other's, and try no other charge, and r²SCAN takes HSE06's band edges.", "formation_energy_from_the_elements_in_mid_gap": {"about": "The guest comes from its element at 0 K, and any atom that it replaces returns to its own, so no compound limits their chemical potentials. The Fermi level is in the middle of HSE06's gap, and each method has its own lowest charge there. The elements have r²SCAN's structures and magnetic orders in each method, but for weak moments and moves worth under 0.05 eV, and any change that r²SCAN found in a larger supercell is added in each. Unless it's noted otherwise, the r²SCAN and rev-vdW-DF2 values are VASP's, shifted by our DFT code's difference from it on single points in r²SCAN. The HSE06 value comes from the same code and supercells as its levels, with no dispersion forces. The rev-vdW-DF2 value comes from single points in VASP on r²SCAN's structures and spins, at each charge within 0.5 eV of the lowest in r²SCAN. HSE06's and rev-vdW-DF2's formation energies haven't been checked against measurements. The shift of VASP's values is 0.25 eV upwards. The 4f electrons of Er are held in the core, in the metal too, which may move all these values alike by some tenths of an eV.", "r²SCAN": {"program": "VASP, shifted towards our DFT code", "charge": 0, "energy_eV": -2.31}, "HSE06": {"program": "our DFT code", "charge": 0, "energy_eV": -2.24, "by_charge_with_fermi_level_at_valence_band_top_eV": {"0": -2.24}}, "rev-vdW-DF2": {"program": "VASP, shifted towards our DFT code", "charge": 0, "energy_eV": -1.73}, "agreement": {"on_the_sign": "they agree", "spread_eV": 0.58, "spread_as_percent_of_the_mean_size": 28}}, "explaining_quantities": {"about": "These are for the first supercell, and the charges that came out stable, except those whose energy is only an estimate. Each functional relaxes from the last one's structure, and stops once it's predicted to gain under 8 meV more (16 in r²SCAN, after its first step), so distances may be a few hundredths of an Å off its own minimum, or still the last one's. One k-point can split bonds that should be equal, by as much as 6% for a soft centre in a narrow gap, and so a splitting of that size doesn't show a real distortion. A guest's move off its site may be false too. Orbitals are Kohn–Sham ones at the supercell's one k-point, which misses the band edges, and count from that functional's own valence-band top with no correction for the cell's charge, so they aren't transition levels. The nearest atoms needn't all be bonded.", "host_band_edges_on_r²SCAN's_structure_with_the_mean_potentials_aligned": {"r²SCAN": {"valence_band_top_eV": 0.0, "conduction_band_bottom_eV": 4.35}, "HSE06": {"valence_band_top_eV": -0.65, "conduction_band_bottom_eV": 4.43}}, "host_static_permittivity_in_r²SCAN_principal_values": [8.9, 9.5, 9.6], "r²SCAN": {"moments_and_shares": "within VASP's atomic spheres", "nearest_atoms_of_the_replaced_atom_Å": {"N": [1.63, 1.68, 1.71, 1.71]}, "by_charge": {"+1": {"nearest_atoms_Å": {"N": [2.15, 2.17, 2.17, 2.27]}, "guest_off_its_site_Å": 0.13, "largest_move_of_a_host_atom_Å": 0.52, "percent_of_the_trapped_carrier_on_the_guest": 21}, "0": {"nearest_atoms_Å": {"N": [2.15, 2.16, 2.16, 2.19]}, "guest_off_its_site_Å": 0.19, "largest_move_of_a_host_atom_Å": 0.52, "the_cell's_moment_μB": 0, "highest_filled_orbital": {"eV": -0.17, "percent_on_the_guest": 2}, "lowest_empty_orbital": {"eV": 5.03, "percent_on_the_guest": 19}}, "-2": {"is_settled": false, "nearest_atoms_Å": {"N": [2.15, 2.17, 2.18, 2.19]}, "guest_off_its_site_Å": 0.16, "largest_move_of_a_host_atom_Å": 0.53, "the_cell's_moment_μB": 0, "highest_filled_orbital": {"eV": 2.92, "percent_on_the_guest": 0}, "lowest_empty_orbital": {"eV": 4.97, "percent_on_the_guest": 21}}}}, "HSE06": {"moments_and_shares": "Hirshfeld's and Voronoi's, in our DFT code", "nearest_atoms_of_the_replaced_atom_Å": {"N": [1.63, 1.68, 1.71, 1.71]}, "by_charge": {"0": {"is_settled": false, "nearest_atoms_Å": {"N": [2.18, 2.19, 2.19, 2.2]}, "guest_off_its_site_Å": 0.18, "largest_move_of_a_host_atom_Å": 0.56, "the_cell's_moment_μB": 0, "highest_filled_orbital": {"eV": -0.2, "percent_on_the_guest": 0}, "lowest_empty_orbital": {"eV": 5.72, "percent_on_the_guest": 6}}, "-2": {"is_settled": false, "nearest_atoms_Å": {"N": [2.17, 2.18, 2.19, 2.2]}, "guest_off_its_site_Å": 0.16, "largest_move_of_a_host_atom_Å": 0.55, "the_cell's_moment_μB": 0, "highest_filled_orbital": {"eV": 3.1, "percent_on_the_guest": 0}, "lowest_empty_orbital": {"eV": 5.69, "percent_on_the_guest": 11}}}}, "DD-RSH-CAM": {"moments_and_shares": "Hirshfeld's and Voronoi's, in our DFT code", "nearest_atoms_of_the_replaced_atom_Å": {"N": [1.63, 1.68, 1.71, 1.71]}, "by_charge": {"+1": {"is_settled": false, "nearest_atoms_Å": {"N": [2.17, 2.18, 2.18, 2.33]}, "guest_off_its_site_Å": 0.15, "largest_move_of_a_host_atom_Å": 0.55, "the_cell's_moment_μB": 1, "moment_on_the_guest_μB": 0.07, "highest_filled_orbital": {"eV": -0.25, "percent_on_the_guest": 0}, "lowest_empty_orbital": {"eV": 1.7, "percent_on_the_guest": 8}}, "0": {"is_settled": false, "nearest_atoms_Å": {"N": [2.19, 2.2, 2.21, 2.21]}, "guest_off_its_site_Å": 0.18, "largest_move_of_a_host_atom_Å": 0.56, "the_cell's_moment_μB": 0, "highest_filled_orbital": {"eV": -0.21, "percent_on_the_guest": 0}, "lowest_empty_orbital": {"eV": 6.64, "percent_on_the_guest": 6}}, "-2": {"is_settled": false, "nearest_atoms_Å": {"N": [2.17, 2.19, 2.2, 2.21]}, "guest_off_its_site_Å": 0.16, "largest_move_of_a_host_atom_Å": 0.55, "the_cell's_moment_μB": 0, "highest_filled_orbital": {"eV": 3.3, "percent_on_the_guest": 0}, "lowest_empty_orbital": {"eV": 6.62, "percent_on_the_guest": 9}}}}}, "structure": {"host": {"relaxed_in": "r²SCAN", "relaxed_by": "our DFT code", "cell": {"a": 9.766, "b": 6.092, "c": 7.183, "beta": 132.7}, "sites": [["Al", "2a", 0, 0, 0], ["Al", "2a", 0.0951, 0, 0.6771], ["Al", "2a", 0.5158, 0, 0.004], ["Al", "4b", 0.2637, 0.2519, 0.5113], ["Al", "4b", 0.3422, 0.2447, 0.1726], ["B", "2a", 0.5887, 0, 0.6741], ["N", "2a", 0.3234, 0, 0.0039], ["N", "2a", 0.4203, 0, 0.671], ["N", "2a", 0.7938, 0, 0.9766], ["N", "2a", 0.9055, 0, 0.6749], ["N", "4b", 0.0727, 0.2707, 0.5221], ["N", "4b", 0.1504, 0.2458, 0.1743]], "starting_structure": "an ordered model of a disordered alloy, made by putting other elements into a structure from the Materials Project or the Crystallography Open Database and relaxing it with the learned potential PET-OMat"}, "defect_in_r²SCAN": {"supercell_vectors_Å": [[9.766, 0.0, 0.005], [4.883, -9.137, 0.003], [-0.018, 0.0, -10.558]], "the_16_nearest_atoms_from_the_guest_by_charge_Å": {"+1": [["N", 0.51, 0.0, 2.09], ["N", 0.61, 1.83, -1.0], ["N", 0.61, -1.83, -1.0], ["N", -2.27, 0.0, 0.03], ["N", 2.78, 0.0, 0.05], ["Al", 2.36, 0.0, 1.9], ["Al", 2.46, 1.62, -0.88], ["Al", 2.46, -1.62, -0.88], ["Al", -0.07, -1.59, -2.7], ["Al", -0.07, 1.59, -2.7], ["Al", -0.07, -3.18, 0.04], ["Al", -0.07, 3.18, 0.04], ["Al", -2.57, 0.0, 1.9], ["Al", -2.64, 1.62, -0.87], ["Al", -2.66, -1.61, -0.86], ["Al", -0.08, -1.6, 2.8]], "0": [["N", 0.48, 0.0, 2.1], ["N", 0.56, 1.83, -1.01], ["N", 0.56, -1.83, -1.0], ["N", -2.19, 0.0, 0.02], ["N", 2.75, 0.0, 0.05], ["Al", 2.32, 0.0, 1.9], ["Al", 2.41, 1.62, -0.88], ["Al", 2.41, -1.62, -0.88], ["Al", -0.14, 1.59, -2.7], ["Al", -0.14, -1.59, -2.69], ["Al", -0.13, 3.17, 0.03], ["Al", -0.14, -3.17, 0.03], ["Al", -2.62, 0.0, 1.82], ["Al", -2.68, 1.56, -0.83], ["Al", -2.68, -1.56, -0.83], ["Al", -0.14, 1.59, 2.79]], "-2, not settled": [["N", 0.54, 0.04, 2.09], ["N", 0.58, 1.83, -1.0], ["N", 0.59, -1.82, -1.05], ["N", -2.19, 0.02, -0.02], ["N", 2.78, 0.01, 0.0], ["Al", 2.38, 0.01, 1.87], ["Al", 2.44, -1.59, -0.95], ["Al", 2.43, 1.64, -0.91], ["Al", -0.13, 1.6, -2.7], ["Al", -0.11, -3.15, 0.01], ["Al", -0.11, -1.58, -2.73], ["Al", -2.61, 0.02, 1.78], ["Al", -0.1, -1.56, 2.77], ["Al", -2.67, -1.55, -0.88], ["Al", -2.66, 1.58, -0.87], ["Al", -0.1, 1.64, 2.77]]}}}, "notes": {"on all the methods": ["Charges from +2 to −2 were calculated, in a supercell of 96 atoms whose images lie 9.8 Å apart. There, at one mean-value k-point, away from Γ, VASP relaxed 37 defect structures with PBEsol, and then, with r²SCAN, the best at each charge that the defect held. A relaxation stops, often at its first step in the second functional, once it is predicted to gain under 4 meV more in the first or 8 meV in the second (16 after its first step), and that gain is counted. One that runs out of steps may have up to 50 meV left. The size correction (after Kumagai and Oba) uses a static permittivity of 8.9 to 9.6 by axis. Of the structures in PBEsol, 12 began from random distortions, at charges of 0, −1 and −2. Where PBEsol left other forms near the best there, the lowest few were relaxed in r²SCAN too. Last, one in PBEsol began from the best structure of a nearby charge. That stage found no clearly lower state that is counted.", "An electron that might trap itself beside it wasn't sought.", "This Er has its usual valence at a charge of 0, so at −2 the last electrons may be trapped on the host's atoms beside it.", "Only the nearest neighbours are listed, so longer bonds may be left out.", "Every value leaves out spin–orbit coupling, which in r²SCAN hardly changes the host's gap.", "The host was relaxed with its symmetry kept. On a coarser k-mesh that both codes took, VASP's gap with the supercell's PAW files differs from our DFT code's in HSE06 by −0.005 eV (−0.1%), and in DD-RSH-CAM by −0.019 eV (−0.3%).", "DD-RSH-CAM's share of exact exchange comes from the electronic permittivity in r²SCAN, and wasn't made self-consistent. Fitted to the screening in the random-phase approximation on r²SCAN's bands, its inverse range is 1.45 Å⁻¹.", "The search can still miss a lower structure. In 91 settled defects of a random sample, twelve further random starting structures at each charge that they held lowered the least energy at some Fermi level by over 0.1 eV in 11, in r²SCAN's first supercell. The median of those falls was 0.4 eV (17% of the gap), and the largest 1.9 eV. Counting unstable charges too, 27 of 424 states fell by over 0.1 eV. This record's values include no such further random structures.", "To scale any error here, 0.1 eV is 2% of this crystal's gap in HSE06. The tests and other runs of ours that the methods' notes cite mostly used earlier builds of the programs."], "on r²SCAN": ["Aligned by the mean electrostatic potential, HSE06's valence-band top lies 0.65 eV below r²SCAN's, and its conduction-band bottom 0.08 eV above r²SCAN's, whose gap is 4.35 eV with the supercell's settings. Unless it is said below, a deep level stays put while those edges move, so its depth changes by that edge's shift.", "With r²SCAN, VASP also relaxed the states that are stable or nearly so in a larger supercell, of 240 atoms whose images lie 14.4 Å apart, and corrected them likewise. That changed their energies by −0.05 eV at +1 with the hole trapped, −0.13 eV at 0, −0.11 eV at −1 and +0.04 eV at −2. The results include those changes, while the structures and the relaxation that follows a capture are the first cell's. Any other charge takes the change of the nearest one that was repeated without a trapped carrier. Counting from the valence-band top, the first cell alone gave (+1/0) at 0.14 eV; (0/−2) at 4.89 eV. Not all of that is settled. A still larger cell might move the formation energy by up to as much again, either way.", "At the level (+1/0) the hole is localised on and around one N (one with 3 Al and 1 Er neighbours). Its energy is taken from the orbital that it empties, in the distorted cell with that orbital filled, since r²SCAN would spread it out, and moves with the valence-band top from r²SCAN to HSE06.", "At a charge of 0, it has 4 N at 2.15 to 2.19 Å, where B had 4 N at 1.63 to 1.71 Å. At a charge of −2, it has 4 N at 2.15 to 2.19 Å, where B had 4 N at 1.63 to 1.71 Å. At a charge of +1 the defect has the localised hole. 39% of its orbital is on one N, with 21% on one Er and 23% in all on three more N nearby. The first N's 3 bonds to Al, of 1.85 Å, lengthen by 0.04 Å, and its bond to Er, of 2.19 Å, lengthens by 0.08 Å.", "The following capture's numbers are only for information, and aren't settled, since the energy of one of its two charges isn't. At a charge of −2 the defect can capture a hole from the valence-band top, which frees 4.93 eV. The atoms then move, by 1.5 amu^½ Å in mass-weighted distance, and give 1.03 eV to phonons, so the emission peaks at 3.89 eV. Of that relaxation, 0.12 eV is the correction for the cell's size, mostly for the ions' polarisation beyond it. The motion and its forces are only those within the cell. By the forces that set off that motion, the phonons' mean energy is 86 meV, and so the Huang–Rhys factor is 12. That makes the band 0.70 eV wide at half its height in the cold, and 0.73 eV at 300 K. The two states' parabolas cross 3.7 eV up, which is the classical barrier to capture without light. Any error in HSE06's gap passes into these energies. This capture is at the level (−1/−2), 4.93 eV above the valence-band top and 0.16 eV below the conduction-band bottom. That isn't among the levels above, since the state at a charge of −1 misses being stable by 0.05 eV where it comes nearest. In that state, with one unpaired electron and 70% of the atoms' spin on three N and three B, it has 4 N at 2.16 to 2.19 Å, where B had 4 N at 1.63 to 1.71 Å.", "The 4f electrons of Er are held in the core, so any band edge, level or trapping that they would bring is left out.", "At a charge of −2, but for the move of the conduction-band bottom to HSE06's, electrons are bound hardly more deeply than in the perfect crystal, if at all, and may lie on the host. So that charge isn't counted. Whether a charge more negative than 0 is stable isn't known, since that turns on an energy that this method can't give.", "These numbers aren't settled, and are only for information. With the Fermi level at the valence-band top, the formation energy came out at 2.71 eV at a charge of −1 and 7.64 eV at −2. Counted from the valence-band top, the runs put the level (0/−2) at 4.98 eV.", "With the Fermi level at the valence-band top, the formation energy is 1.28 eV at a charge of +2. By these runs that charge is never stable, and in a larger cell the defect may not keep it.", "The supercell's shape and volume were held, and the strain around this Er reaches its images, so the formation energies may be too high or too low.", "The level (+1/0) lies so near the valence-band top that the charge +1 may not be stable. HSE06 often makes so wide a gap too narrow, by a few tenths of an eV or, in the widest, by over 2 eV, so levels may lie further from one edge or both than is given, and one just inside the true gap may be missed. The edges' error also passes into the formation energies of charged states, and of those with a shallow or localised carrier.", "The formation energies count from the elements at 0 K, and not from a real growth, since a compound that limits that is held out so that predictions can be checked on it. So they don't tell how readily the defect forms, and may be below zero."], "on HSE06": ["Our DFT code then relaxed the perfect cell and five of the defect's structures in HSE06, on the same lattice. The perfect cell's atoms moved by up to 0.01 Å, which gained 0.01 eV, and the defect's structures were given the same moves beforehand. The valence-band top and the gap of 5.04 eV are HSE06's by our DFT code for the crystal's own cell, whose atoms were relaxed likewise, but on a k-mesh and with its symmetry kept. That narrowed the gap by 0.04 eV.", "The study in r²SCAN has these doubts. At a charge of −2, but for the move of the conduction-band bottom to HSE06's, electrons are bound hardly more deeply than in the perfect crystal, if at all, and may lie on the host. So that charge isn't counted. Whether a charge more negative than 0 is stable isn't known, since that turns on an energy that this method can't give. The hybrid started only from its structures, so a level beside a charge of −2 isn't settled here either.", "At each structure's end our DFT code searched for a lower electronic state, with the net spin free. The atoms were held in that search, so it can miss a state that is lower only once they have moved. For the states that count it found none more than 0.03 eV lower.", "With r²SCAN, VASP also relaxed the states that are stable or nearly so in a larger supercell, of 240 atoms whose images lie 14.4 Å apart, and corrected them likewise. That changed their energies by −0.05 eV at +1, −0.13 eV at 0, −0.11 eV at −1 and +0.04 eV at −2. HSE06 wasn't run in that cell, and its energies at those charges are given the same changes. Any other charge takes the change of the nearest one that was repeated without a trapped carrier. Where its own hole is spread and not trapped, that state takes the change of the one without it.", "As the Fermi level rises through the gap, the defect's charge seems to go from 0 to −2. (0/−2) isn't settled, and came out 4.82 eV above the valence-band top and 0.23 eV below the conduction-band bottom. It takes more than one electron at once (negative U), and there the charge −1 lies 0.11 eV higher. No positive state was found to be stable in the gap (though the crossing (+1/0) lies only 0.23 eV inside the valence band).", "Counting from the valence-band top, the study from r²SCAN's energies, in HSE06's gap of 5.08 eV on r²SCAN's structure, has (+1/0) at 0.06 eV; (0/−2) at 4.98 eV. That study's energy at a charge of +1 isn't plain r²SCAN's, whose self-interaction tends to spread a carrier. The trapped hole's energy is taken from its orbital, as calculated in the same structure without that carrier. Not all of that study's levels are settled.", "At a charge of 0, it has 4 N at 2.19 Å, where B had 4 N at 1.63 to 1.71 Å. At a charge of −2, it has 4 N at 2.17 to 2.20 Å, where B had 4 N at 1.63 to 1.71 Å.", "The defect's own relaxation in HSE06 gained 0.04 eV at +2, 0.02 eV at +1, 0.05 eV at 0, 0.02 eV at −1 and 0.02 eV at −2.", "The following capture's numbers are only for information, and aren't settled, since one of its two states isn't counted as stable. At a charge of −2 the defect can capture a hole from the valence-band top, which frees 4.71 eV. The atoms then move, by 1.5 amu^½ Å in mass-weighted distance, and give 1.06 eV to phonons, so the emission peaks at 3.65 eV. Of that relaxation, 0.11 eV is the correction for the cell's size, mostly for the ions' polarisation beyond it. The motion and its forces are only those within the cell. By the forces that set off that motion, the phonons' mean energy is 87 meV, and so the Huang–Rhys factor is 12. That makes the band 0.71 eV wide at half its height in the cold, and 0.74 eV at 300 K. The two states' parabolas cross 3.2 eV up, which is the classical barrier to capture without light. Any error in HSE06's gap passes into these energies. This capture is at the level (−1/−2), 4.71 eV above the valence-band top and 0.34 eV below the conduction-band bottom. That isn't among the levels above, since the state at a charge of −1 misses being stable by 0.11 eV where it comes nearest. In that state, with one unpaired electron, it has 4 N at 2.17 to 2.20 Å, where B had 4 N at 1.63 to 1.71 Å.", "The 4f electrons of Er are held in the core, so any band edge, level or trapping that they would bring is left out. That near the conduction-band bottom, and at so high a charge, (0/−2) may not lie in the gap at all, given the error of the correction for the cell's size.", "HSE06 often makes so wide a gap too narrow, by a few tenths of an eV or, in the widest, by over 2 eV, so levels may lie further from one edge or both than is given, and one just inside the true gap may be missed."], "on DD-RSH-CAM": ["Our DFT code then relaxed the perfect cell and five of the defect's structures in DD-RSH-CAM, on the same lattice. The perfect cell's atoms hardly moved. The valence-band top and the gap of 5.89 eV are DD-RSH-CAM's by our DFT code for the crystal's own cell, whose atoms were relaxed likewise, but on a k-mesh and with its symmetry kept. That hardly changed the gap. DD-RSH-CAM's share of exact exchange falls from 100% at short range to 23% at long range, which is the inverse of the crystal's electronic permittivity, and is half way between at 0.3 Å.", "The study in r²SCAN has these doubts. At a charge of −2, but for the move of the conduction-band bottom to HSE06's, electrons are bound hardly more deeply than in the perfect crystal, if at all, and may lie on the host. So that charge isn't counted. Whether a charge more negative than 0 is stable isn't known, since that turns on an energy that this method can't give. The hybrid started only from its structures, so a level beside a charge of −2 isn't settled here either.", "At each structure's end our DFT code searched for a lower electronic state, with the net spin free. The atoms were held in that search, so it can miss a state that is lower only once they have moved. For the states that count it found none more than 0.03 eV lower.", "With r²SCAN, VASP also relaxed the states that are stable or nearly so in a larger supercell, of 240 atoms whose images lie 14.4 Å apart, and corrected them likewise. That changed their energies by −0.05 eV at +1, −0.13 eV at 0, −0.11 eV at −1 and +0.04 eV at −2. DD-RSH-CAM wasn't run in that cell, and its energies at those charges are given the same changes. Any other charge takes the change of the nearest one that was repeated without a trapped carrier. Where its own hole is spread and not trapped, that state takes the change of the one without it.", "As the Fermi level rises through the gap, the defect's charge seems to go from +1 to 0, then −2. (+1/0) lies 0.24 eV above the valence-band top and 5.65 eV below the conduction-band bottom. (0/−2) isn't settled, and came out 5.42 eV above the valence-band top and 0.47 eV below the conduction-band bottom. It takes more than one electron at once (negative U), and there the charge −1 lies 0.11 eV higher.", "Counting from the valence-band top, the study from r²SCAN's energies, in HSE06's gap of 5.1 eV, has (+1/0) at 0.06 eV; (0/−2) at 4.98 eV. That puts (+1/0) 5.02 eV and (0/−2) 0.11 eV below HSE06's conduction-band bottom. That study's energy at a charge of +1 isn't plain r²SCAN's, whose self-interaction tends to spread a carrier. The trapped hole's energy is taken from its orbital, as calculated in the same structure without that carrier. Not all of that study's levels are settled.", "At a charge of 0, it has 4 N at 2.20 Å, where B had 4 N at 1.63 to 1.71 Å. At a charge of +1, with one unpaired electron and 59% of the atoms' spin on one N, it has 4 N at 2.17 to 2.33 Å, where B had 4 N at 1.63 to 1.71 Å. At a charge of −2, it has 4 N at 2.17 to 2.21 Å, where B had 4 N at 1.63 to 1.71 Å.", "The defect's own relaxation in DD-RSH-CAM gained 0.07 eV at +2, 0.05 eV at +1, 0.06 eV at 0, 0.03 eV at −1 and 0.04 eV at −2.", "The following capture's numbers are only for information, and aren't settled, since one of its two states isn't counted as stable. At a charge of −2 the defect can capture a hole from the valence-band top, which frees 5.32 eV. The atoms then move, by 1.5 amu^½ Å in mass-weighted distance, and give 1.12 eV to phonons, so the emission peaks at 4.20 eV. Of that relaxation, 0.11 eV is the correction for the cell's size, mostly for the ions' polarisation beyond it. The motion and its forces are only those within the cell. By the forces that set off that motion, the phonons' mean energy is 88 meV, and so the Huang–Rhys factor is 13. That makes the band 0.74 eV wide at half its height in the cold, and 0.76 eV at 300 K. The two states' parabolas cross 4.0 eV up, which is the classical barrier to capture without light. Any error in DD-RSH-CAM's gap passes into these energies. This capture is at the level (−1/−2), 5.32 eV above the valence-band top and 0.58 eV below the conduction-band bottom. That isn't among the levels above, since the state at a charge of −1 misses being stable by 0.11 eV where it comes nearest. In that state, with one unpaired electron, it has 4 N at 2.18 to 2.21 Å, where B had 4 N at 1.63 to 1.71 Å.", "The 4f electrons of Er are held in the core, so any band edge, level or trapping that they would bring is left out.", "The search can miss holes that are trapped on separate anions, and the hybrid was given a further start for them only where its notes say so, on one choice of atoms. So a state with several holes may lie lower than any here, by some tenths of an eV or more, which would move or add levels on the valence band's side."]}, "run_times": ["HSE06 single point, with a search for lower states, in our DFT code, 2 runs (96 atoms): 156 to 472 s each on 8 vCPUs (AMD EPYC).", "HSE06 relaxation, with a search for lower states, in our DFT code, 6 runs (96 atoms): 151 to 793 s each on 8 vCPUs (AMD EPYC, Intel Xeon).", "HSE06 band edges of the host in our DFT code (16 atoms): 18 s on 16 vCPUs (AMD EPYC).", "HSE06 relaxation of the host's own cell in our DFT code (16 atoms): 50 s on 8 vCPUs (AMD EPYC).", "HSE06 band edges of the host in our DFT code (16 atoms): 128 s on 8 vCPUs (Intel Xeon).", "DD-RSH-CAM single point, with a search for lower states, in our DFT code, 2 runs (96 atoms): 243 to 605 s each on 8 vCPUs (AMD EPYC).", "DD-RSH-CAM relaxation, with a search for lower states, in our DFT code, 6 runs (96 atoms): 151 to 2,381 s each on 8 vCPUs (AMD EPYC, Intel Xeon).", "DD-RSH-CAM band edges of the host in our DFT code (16 atoms): 27 s on 16 vCPUs (AMD EPYC).", "DD-RSH-CAM relaxation of the host's own cell in our DFT code (16 atoms): 93 s on 8 vCPUs (AMD EPYC).", "DD-RSH-CAM band edges of the host in our DFT code (16 atoms): 83 s on 8 vCPUs (AMD EPYC).", "HSE06 single point of a reference in our DFT code, 2 runs (2 to 12 atoms): 19 to 49 s each on 8 vCPUs (AMD EPYC).", "r²SCAN single point, with a search for lower states, in our DFT code, 4 runs (96 atoms): 30 to 104 s each on 8 vCPUs (AMD EPYC, Intel Xeon).", "r²SCAN single point of a reference in our DFT code, 2 runs (2 to 12 atoms): 3 to 5 s each on 8 vCPUs (AMD EPYC)."]}